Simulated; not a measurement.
{"material": "amorphous Si₆₄N₃₆ at 2.281 g/cm³", "nominal_atomic_percent": {"N": 36.0, "Si": 64.0}, "how_its_cells_were_made": "Learned potentials (NEPs) cooled 6 melts of about 100 atoms (starting temperature 2800 to 3300 K) at 4.9 to 23 K/ps, at the stated density. Of several coolings of each, the amorphous one of lowest energy was annealed by the learned potential PET-MAD. The amorphous ones were 6 from NEP89. VASP, in r²SCAN+rVV10 without spin, then relaxed each glass's atoms at 0 K. Springs hindered gas molecules from forming while it was hot. The density is an input. So fast a quench leaves far more dangling bonds than a real film has, and the composition may really crystallise or unmix.", "cell": "Number 5 of 5. One cell's values scatter about the glass's.", "atoms_in_the_cell": {"N": 36, "Si": 64}, "structure": {"method": "A learned potential's quench, last relaxed in r²SCAN+rVV10 by our DFT code.", "cubic_cell_side_angstrom": 11.877, "positions_angstrom": {"N": [[5.83, 5.15, 9.66], [11.64, 3.89, 0.99], [5.12, 6.48, 1.92], [7.94, 4.59, 4.7], [11.02, 7.82, 10.34], [10.04, 3.95, 6.39], [0.15, 5.21, 10.26], [9.86, 5.93, 0.08], [2.9, 5.38, 9.78], [10.03, 1.57, 4.91], [5.7, 7.52, 11.14], [7.12, 5.44, 0.27], [0.6, 3.27, 5.32], [8.21, 6.82, 9.86], [8.68, 6.27, 2.62], [4.47, 4.34, 0.18], [4.06, 7.72, 8.71], [10.3, 6.19, 8.11], [1.14, 6.91, 8.3], [4.07, 9.02, 0.89], [7.55, 2.39, 6.14], [8.06, 11.46, 5.46], [10.46, 4.07, 3.62], [5.4, 3.54, 7.32], [2.01, 8.34, 10.54], [7.06, 8.45, 1.61], [0.77, 6.16, 1.15], [9.86, 6.39, 5.24], [8.86, 3.62, 1.52], [8.34, 8.67, 4.33], [7.56, 1.42, 3.4], [8.37, 7.88, 7.1], [7.75, 5.08, 7.57], [6.28, 3.8, 2.37], [4.11, 2.88, 9.77], [10.68, 1.54, 2.2]], "Si": [[4.16, 1.33, 4.87], [1.62, 10.25, 5.88], [6.55, 10.17, 9.29], [0.87, 7.88, 1.5], [7.61, 7.62, 3.07], [8.3, 10.41, 4.01], [0.71, 11.11, 3.85], [10.69, 0.59, 3.63], [11.47, 5.34, 0.05], [5.01, 11.07, 4.32], [10.72, 5.56, 6.55], [2.76, 11.39, 7.84], [2.81, 9.31, 2.08], [4.11, 7.21, 5.25], [8.22, 10.84, 10.83], [3.33, 9.32, 4.42], [1.49, 4.27, 9.56], [6.48, 10.85, 6.13], [5.7, 4.98, 1.2], [10.24, 0.3, 0.96], [8.29, 1.28, 5.03], [3.3, 9.45, 11.16], [1.58, 3.59, 6.85], [9.34, 8.0, 5.65], [9.45, 7.4, 11.07], [2.65, 2.28, 10.59], [5.62, 6.55, 3.64], [11.73, 8.58, 5.64], [0.42, 11.24, 11.79], [2.84, 1.63, 6.85], [1.93, 11.63, 1.95], [2.25, 11.7, 10.28], [4.35, 4.52, 10.32], [6.77, 6.23, 10.66], [6.05, 5.05, 7.93], [6.35, 4.39, 4.05], [4.58, 2.27, 8.22], [5.84, 2.84, 5.75], [5.47, 7.92, 0.94], [2.59, 5.39, 5.47], [10.78, 3.14, 5.07], [8.62, 6.51, 8.2], [4.99, 8.61, 9.94], [1.22, 4.57, 1.76], [1.64, 3.78, 3.95], [11.66, 8.97, 3.29], [6.82, 11.72, 2.78], [0.42, 8.72, 11.26], [10.45, 3.26, 2.06], [6.92, 8.84, 7.36], [8.39, 9.14, 0.59], [11.57, 6.56, 9.23], [8.61, 5.31, 1.12], [2.56, 7.09, 9.34], [9.94, 10.21, 2.25], [3.0, 1.98, 2.84], [9.29, 5.35, 3.97], [7.51, 2.56, 1.99], [7.7, 0.5, 0.66], [8.3, 3.99, 6.31], [5.27, 11.76, 8.05], [5.12, 7.21, 7.37], [0.88, 6.6, 6.54], [3.13, 3.37, 0.85]]}}, "density": {"method": "It's an input.", "g_per_cm3": 2.28}, "pressure": {"method": "The static pressure at that density, in r²SCAN+rVV10 by our DFT code.", "known_error": "It was within 1.5 GPa of VASP's in 19 films. It depends on the quench, and isn't a prediction of a deposited film's stress.", "gpa": -5.1}, "thermal_conductivity": {"method": "Calculated by the harmonic theory of Allen and Feldman, in r²SCAN+rVV10 without spin, by our plane-wave PAW DFT code. That relaxed the cell's atoms again at its volume, to 0.003 eV/Å, and found its force constants by perturbation theory, at 500 eV and the k-point (¼, ¼, ¼). They were interpolated to 4×4×4 wavevectors, with the long-ranged forces of the Born charges. A mode's diffusivity sums its couplings to the others by the heat flux, and we gave that sum's delta function a Gaussian's standard deviation of 1.4 meV, which is four spacings of the lower half of the modes. The modes have Bose–Einstein statistics, and the structure is frozen at every temperature. Anharmonicity, the long free paths of sound waves, any electrons' heat and a film's interfaces are left out.", "known_error": "It failed its check, and can read far too low. For 17 films of silicon nitride, silicon and carbon at room temperature, it gave a median 0.7 of the measured value, and 0.4 to 1.0 for eight in ten. It told them apart no better than one constant does. Hydrogenated silicon came out at a third of the measured value, and a bulk diamond-like carbon at under a tenth. Three carbon films read 0.8 to 1.5 at room temperature, and 0.4 to 0.9 at 100 K.", "cautions": ["Some of these results are doubtful; see the notes after them."], "at_300_k_w_per_m_k": 0.812, "along_x_y_and_z_at_300_k_w_per_m_k": [0.823, 0.737, 0.874], "by_temperature_w_per_m_k": {"100 K": 0.401, "150 K": 0.576, "200 K": 0.688, "250 K": 0.762, "300 K": 0.812, "400 K": 0.873, "500 K": 0.907, "600 K": 0.927}, "notes_on_the_results": {"cautions": ["In this cell, halving or doubling the Gaussian changes the value at 100 K by 17%."]}}, "dielectric_response": {"method": "Perturbation theory in r²SCAN+rVV10 by our DFT code, on a shifted 2×2×2 mesh, with the ions' part from the harmonic modes at Γ. One soft mode can dominate that part in a cell.", "known_error": "These weren't checked against measurements, and defect levels in a quenched cell's gap can inflate them. In 16 cells the electronic constant was a median 7% above that of a method in VASP, and the static one 11%.", "electronic_dielectric_constant": 8.43, "static_dielectric_constant": 11.1, "mean_born_charges_e": {"N": -2.95, "Si": 1.66}}, "notes_on_the_results": {"remarks": ["At this density 1 of the 6 melts ended with a large hole, or with no network that runs through the cell in all three directions, and is left out.", "The cells that count have small voids, as 4% of their volume lies over 2.5 Å from any atom."]}, "run_times": ["r²SCAN+rVV10 relaxation, perturbation theory with a field and Allen–Feldman sums in our DFT code (100 atoms): 916 s on 16 vCPUs (AMD EPYC)."]}